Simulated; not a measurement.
{"formula": "MnCu4Au", "space_group": "Cmmm", "property": "magnetocrystalline anisotropy and orbital moments", "method": {"name": "r²SCAN with spin–orbit coupling, in the projected form, by second variation, summed by tetrahedra", "program": "dft", "known_error": "On 20 ferromagnetic metals in our tests, given their measured structures and orders, it had the measured easy direction for 16 and the anisotropy constant within a factor of two for 10, but another order can reverse its sign. r²SCAN has no unique form for spins that can tilt. On 60 random magnets with small cells, in the DFT code but with smearing, older PAW data and coarser k-meshes, the spin–orbit part in its multicollinear form, which we trust less, differed from the projected form's by a median of 21%, and had the other sign for 6. In the projected form, second variation came within 10% of self-consistent runs for 56 of the 58 of those that had both."}, "notes": ["With so heavy an element, second variation can be a third off a self-consistent result.", "The anisotropy is for 0 K, and includes the dipolar energy. We haven't tested the orbital moments against measurements.", "An element's sites are numbered as they come in the structure.", "The remaining notes are on the crystal's structure and ground state.", "r²SCAN can give a metal moments that are too large, or that the real one lacks, and can choose the wrong order."], "values": {"anisotropy_constant_MJ_per_m3": 0.69, "anisotropy_energy_meV_per_magnetic_atom": 0.34, "easy_axis": "a", "hard_axis": "c", "direction_is_clear_of_the_k_point_error": true, "orbital_moments_μB": {"spins along a": {"Mn": 0.002, "Cu1": 0.002}, "spins along b": {"Mn": -0.006, "Cu1": 0.0}}}, "structure": {"cell": {"a": 3.77, "b": 10.951, "c": 3.806}, "sites": [["Mn", "2a", 0, 0, 0], ["Cu", "4i", 0, 0.3253, 0], ["Cu", "4j", 0, 0.175, 0.5], ["Au", "2c", 0.5, 0, 0.5]], "relaxed_in": "r²SCAN", "starting_structure": "a calculated one from the Alexandria database"}, "ground_state": {"method": "r²SCAN", "program": "dft", "energy_above_hull_meV_per_atom": 48, "magnetic_order": "antiferromagnetic"}, "notes_on_the_results": {"notes": ["In the calculated order, spins are parallel out to 3.77 Å, and opposed in all of the Mn–Mn pairs at 3.81 Å and in all at 5.36 Å. The real crystal's pattern can be another.", "Spin–orbit coupling is added to the collinear state by second variation. In r²SCAN the spin moments within atomic spheres are Mn ±4.07 μB.", "The easiest direction is a. Spins along b cost 0.338 meV per magnetic atom more, and along c, the hardest, 0.431. The barrier between the first two is K = 0.69 MJ/m³, to within about 0.04 from the k-points and how they are summed.", "In meV per magnetic atom, the energy along b less that along a is made of +0.341 from spin–orbit coupling in second variation with smearing, −0.041 from removing the smearing and +0.038 from the dipolar fields between the atoms (without a sample's shape). Half the change in each element's spin–orbit energy is Mn +0.003, Cu +0.075, Au +0.254. That splits what two elements cause together equally between them, and would add up to the first part if second order were exact.", "Orbital moments are means over a site's atoms, projected on orthogonalised (Löwdin) atomic orbitals, in second variation, and positive where parallel to the atom's spin.", "The dipolar part is summed over the spin density of the run without spin–orbit coupling. It leaves out each atom's field on itself, taking an atom to be all the points that lie nearest to it. With touching spheres as the atoms, it would be +0.037 meV per magnetic atom, in place of +0.038.", "In its projected form, r²SCAN sees the spin density only along the direction that is being tested, so a tilt of the spins away from that direction has no exchange field.", "The finest k-mesh has 10,125 points. The directions' energies are summed on it by tetrahedra, which have no smearing but converge more slowly with the k-mesh. The density, the spin and orbital moments and the elements' shares have a Gaussian smearing of 0.1 eV. The PAW data and the cutoff, of 528 eV, are the defaults of the DFT code."]}, "run_times": {"this_property": ["r²SCAN single point (12 atoms, 375 k-points, spin-polarised): 18 s on 8 vCPUs (Intel Xeon).", "NumPy and SciPy, dipolar sum over the spin density: 3 s on 8 vCPUs (Intel Xeon).", "r²SCAN single point with force-theorem magnetic anisotropy, continued from the converged state, 2 runs (12 atoms, 375 k-points, spin-polarised): 3.5 min (3,000-point k-mesh for the non-self-consistent bands) and 11 min (10,125-point k-mesh for the non-self-consistent bands) on 8 vCPUs (Intel Xeon).", "Together these used 1.9 vCPU-hours."]}}